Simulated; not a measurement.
{"formula": "Zr2PdZn16", "space_group": "R3m", "property": "optical response and colour of a metal", "method": {"name": "r²SCAN", "program": "dft", "known_error": "In our tests on 21 metals, its reflectance near 633 nm missed the measured one by 4 percentage points in the median, but by 19 to 28 in copper, TiN and AuAl₂, and in an earlier test by 38 in VN."}, "notes": ["The spectrum is that of independent particles, without local fields or spin–orbit coupling. The free electrons' damping isn't calculated, but taken as 0.1 eV. The transitions between bands are smeared by 0.1 eV, and their lifetimes, which would smooth peaks and dips, are left out.", "A reflectance is a flat surface's at normal incidence, and the colour is that of its mirror reflection in daylight. They and ε are means over polarisations. The film is free-standing and has that mean ε, and the sunlight is AM1.5G. The sphere is far smaller than the wavelength, and a value for a range is a mean over photon energy. The dip is the lowest clear local minimum from 390 to 750 nm, and its place is only rough.", "The lowest plasmon is taken as the first energy at which ε₁ rises through zero with an ε₂ under 2, or under 5 if that zero is sharp. The strongest peak of energy loss can lie far higher. Over 8 eV ε₁ often grazes zero, so the plasmon can be many eV wide, and another zero could have counted. Its energy hasn't been tested against measurement."], "values": {"unscreened_plasma_energy_of_free_electrons_eV": 3.79, "least_unscreened_plasma_energy_over_polarisations_eV": 3.73, "polarisation_of_plasmon_and_onset": "none, as they are those of the mean ε", "lowest_plasmon_eV": 13.5, "interband_onset_eV": null, "reflectance_percent": {"450 nm": 50, "550 nm": 49, "633 nm": 53, "650 nm": 54}, "permittivity_at_633_nm": {"ε1": 0.86, "ε2": 20}, "dip_in_reflectance": {"wavelength_nm": 530, "reflectance_percent": 48}, "interband_ε2": {"0.5 eV": 80, "0.75 eV": 57, "1 eV": 35, "1.25 eV": 27, "1.5 eV": 24, "2 eV": 19, "3 eV": 24, "5 eV": 7.9}, "colour_CIELAB": {"L*": 76, "a*": 3, "b*": -1, "C*": 4}, "sunlight_absorbed_by_an_opaque_piece_percent": 42, "daylight_through_a_10_nm_film_percent": 24, "width_of_hyperbolic_range_eV": 0.0, "absorption_of_a_small_sphere_in_water_um2_per_um3": {"400 to 700 nm": 11, "700 to 1350 nm": 5.3}, "mean_interband_ε2_from_800_to_2500_nm": 42}, "structure": {"cell": {"a": 8.7, "c": 12.776}, "sites": [["Zr", "3a", 0, 0, 0], ["Zr", "3a", 0, 0, 0.3276], ["Pd", "3a", 0, 0, 0.5648], ["Zn", "3a", 0, 0, 0.7689], ["Zn", "9b", 0.163, 0.837, 0.1467], ["Zn", "9b", 0.1657, 0.8343, 0.4961], ["Zn", "9b", 0.1736, 0.8264, 0.8457], ["Zn", "18c", 0.0358, 0.3689, 0.3289]], "relaxed_in": "r²SCAN", "starting_structure": "a calculated one from the Alexandria database"}, "ground_state": {"method": "r²SCAN", "program": "dft", "energy_above_hull_meV_per_atom": 8, "magnetic_order": "none"}, "notes_on_the_results": {"notes": ["The free electrons' plasma energy is 3.79 eV (3.8 across c and 3.7 along c). The mean ε₁ first rises through zero at 1.50 eV, but with an ε₂ of 24 that is too damped to count as a plasmon. The lowest zero that is sharp, or has little loss, is the plasmon at 13.50 eV.", "Up to 8 eV, the mean ε₂ of the transitions between bands has a local peak of 24 at 3.1 eV. It is already over 1 at 0.3 eV, the lowest energy that is looked at, so no onset is given. A clear window, in which it stays under 1 just above the plasmon, is looked for only where the plasmon lies under 5 eV.", "The absorption of a small sphere of it in water has no strong, clear peak between 0.5 and 5 eV, but rises to 53 μm² per μm³ by 5 eV. The sphere's plasmon needs ε₁ near −3.5 and a small ε₂.", "From 1.47 eV to 1.83 eV, ε₁ is negative for one polarisation and positive for another. But to count as hyperbolic it has to be larger in size than ε₂ in both, and no such range is 0.05 eV wide. Within that stretch it comes nearest at 1.64 eV, where ε is 1.8 + 24i across c and −1.4 + 24i along c."]}, "run_times": {"this_property": ["r²SCAN single point with independent-particle optics (19 atoms, 200 k-points, 219 bands, k·p interpolation between the k-points): 4.5 min on 4 vCPUs (Intel Xeon)."]}}